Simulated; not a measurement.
{"film": "amorphous In–Zn oxide (In:Zn = 1:2)", "defect": "an oxygen vacancy", "method": "Plane-wave PAW DFT in VASP 6.6.1, with the potentials In_d, Ga_d_GW, Zn, O and H, at 450 eV, in a periodic amorphous cell of about 72 metal atoms, made self-consistent at the one k-point (¼, ¼, ¼). Each run begins with a rough one in PBEsol, which in a charged cell gives a BRMIX warning, as it starts from neutral atoms. Every run is a single point at a structure that r²SCAN relaxed in our DFT code, in a cell that a learned potential had quenched. A defect's structure is a minimum from a search about one site. It needn't be the lowest there, nor its charge the stable one. The cell has one defect for about 100 O, and a uniform background cancels any charge. Its O are matched to the perfect film's by the least movement, which also names any vacant site, and a distance from the defect is from the nearest of that site and its H. The O K edge is the absorption of X-rays by one O's 1s electron, in the dipole approximation, as the mean of three polarisations. The cell is made self-consistent, without spin, with a whole 1s electron or half of one taken from that O and from the cell, in the meta-GGA r²SCAN or LAK. With that density held, the empty levels are found at four special k-points. A line's energy is its level, plus the cost in total energy of the whole hole in the same functional, plus one constant for each method, which puts crystalline ZnO's highest peak at 537.6 eV, the median of seven published spectra, which span 1.1 eV. Lines are Gaussians, 1 eV wide at half height, and there are no vibrations or excitations of a second electron. Everything is for 528 to 548 eV. The edge is where the cross-section first reaches 0.25 Mb, the mean energy is weighted by it, and a peak is a maximum that stands out by 3% of the highest. An initial-state shift is the depth of r²SCAN's 1s level with no hole, less the mean in the perfect cell. For that, the levels of the half of the atoms that lie furthest from the defect are aligned with the perfect cell's. The O is the hydroxyl's, or at a vacancy the one within 4 Å whose level the vacancy changes most, up or down. It's compared with the O at the same site of the perfect film. A film's spectrum would be the mean over all its O. In, Ga and Zn count as bonded to O within 2.65, 2.35 and 2.5 Å, and to H within 2.45, 2.2 and 2.25, and H to O within 1.3.", "film's_making": "The film is modelled by 7 cubic, periodic and stoichiometric cells of 156 atoms, with no surface and no hydrogen of their own. A learned potential cooled each from a melt, at 10 K/ps from 1,900 to 700 K, at no pressure. 1 more of this film's cells was dropped for beginning to crystallise. r²SCAN relaxed the cells to zero pressure, though a cube keeps a shear stress of about 1 GPa, and aged them: it put a vacancy (neutral, and +2) or a proton at each O, or a hydride beside each metal atom, relaxed, undid that and relaxed again, and kept any form that was over 0.04 eV lower with no O–O or metal–metal bond. A wider search can still find lower ones. A sputtered or ALD film isn't made so, and its structure may differ.", "known_errors": "At three sites in r²SCAN with a whole hole, a 3×3×3 mesh in place of the four k-points changed the cross-section by 1% on average, and moved the edge and peaks by at most 0.1 eV, though a faint peak can come or go. No larger cell was tried, and no second code has repeated a spectrum.", "lab_check": "Six measured peaks of crystalline β-Ga₂O₃, In₂O₃ and Mg(OH)₂ were compared with our nearest ones. On the scale that we had fixed beforehand, from the highest peaks of ZnO and MgO, r²SCAN's with a whole hole were 1.0 eV off on average, or 30% of the peaks' spacing, which misses our bar of 15%. That matched different peaks of MgO, so after seeing the spectra we set the scale here on ZnO alone. On it the miss is 0.5 eV (15%) with a whole hole in either functional, which is no fresh test. Half a hole does as well on the oxides, but gives no separate first peak in the hydroxide. The heights weren't checked, and we found no measured spectrum of a film like these or of a defect.", "series": "O K edges: oxygen vacancies in amorphous In–Zn oxide (In:Zn = 1:2)", "cell": {"name": "cell 7, site 140", "atoms_with_no_defect": "In24 Zn48 O84", "side_Å": 12.44, "film's_density_g/cm³": 6.17}, "charge": "0", "metals_about_the_vacant_site_in_the_perfect_film": "In2Zn2", "atoms_within_4_Å_of_the_defect_or_described_below,_by_their_numbers_in_this_cell,_xyz_in_Å": "the vacant site: 0.00 0.00 0.00; Zn 66: 1.37 0.71 0.03; Zn 60: -0.98 0.96 0.85; In 6: 0.77 -1.20 1.76; O 99: 1.27 0.73 -1.91; In 21: -0.42 -0.38 -2.50; O 73: -0.99 -2.17 1.12; O 75: -2.71 0.12 0.92; Zn 44: 0.13 2.43 -1.55; O 124: 2.76 -0.34 0.95; O 101: -0.48 0.23 3.02; O 120: 0.65 -2.23 -2.04; O 132: 1.37 2.78 0.15; O 112: -1.38 1.58 -2.31; Zn 49: -2.62 -1.74 -0.01; Zn 33: -0.05 -3.16 -0.41; O 126: -2.21 -1.37 -1.94; O 129: -1.28 2.71 1.73; O 117: 1.58 -3.03 0.85; Zn 56: -2.51 -0.12 2.93; Zn 28: 2.52 -1.88 -2.34; Zn 24: 3.29 -2.19 0.43", "about_this_form": ["In r²SCAN this form's highest filled level lies 0.3 to 0.7 eV under the conduction edge. "], "O": "atom 112", "is": "the most changed O within 4 Å", "neighbours_(and_how_many_O_each_metal_has)": "Zn at 1.89 Å (4 O), Zn at 1.90 Å (4 O), In at 2.19 Å (5 O)", "from_the_defect_Å": 3.12, "in_the_perfect_film": "Zn at 1.90 Å (4 O), Zn at 1.98 Å (4 O), Zn at 2.22 Å (4 O), In at 2.32 Å (6 O)", "moved_from_there_Å": 0.47, "initial-state_shift_in_r²SCAN_eV": 0.07, "of_which_the_change_from_the_perfect_film_eV": -0.34, "absorption_in_the_perfect_film": {"cross-section_in_Mb_at_every_0.5_eV_from_528_eV": {"r²SCAN, whole hole": "0.00 0.00 0.00 0.00 0.01 0.04 0.11 0.23 0.40 0.65 1.01 1.23 1.17 1.08 0.98 0.87 0.64 0.53 0.53 0.55 0.57 0.53 0.49 0.46 0.41 0.36 0.32 0.31 0.33 0.34 0.36 0.41 0.46 0.45 0.44 0.45 0.45 0.46 0.43 0.36 0.35", "r²SCAN, half a hole": "0.00 0.00 0.00 0.00 0.02 0.06 0.15 0.26 0.40 0.62 0.94 1.19 1.32 1.30 1.31 1.11 0.81 0.67 0.67 0.73 0.74 0.70 0.67 0.60 0.51 0.42 0.37 0.38 0.38 0.37 0.42 0.50 0.53 0.52 0.49 0.50 0.54 0.52 0.43 0.39 0.42", "LAK, whole hole": "0.00 0.00 0.00 0.00 0.01 0.05 0.13 0.25 0.43 0.70 1.06 1.20 1.13 1.04 0.95 0.80 0.59 0.51 0.50 0.51 0.53 0.50 0.47 0.44 0.40 0.35 0.31 0.30 0.32 0.34 0.35 0.40 0.45 0.45 0.44 0.44 0.44 0.44 0.41 0.36 0.35"}, "peaks_in_eV_(and_Mb)": {"r²SCAN, whole hole": "533.5 (1.23), 537.9 (0.57), 546.4 (0.46)", "r²SCAN, half a hole": "534.1 (1.32), 537.8 (0.75), 546.1 (0.54)", "LAK, whole hole": "533.4 (1.21), 544.2 (0.45)"}, "edge_eV": {"r²SCAN, whole hole": 531.58, "r²SCAN, half a hole": 531.47, "LAK, whole hole": 531.51}, "mean_energy_eV": {"r²SCAN, whole hole": 538.28, "r²SCAN, half a hole": 538.34, "LAK, whole hole": 538.23}}, "absorption_with_the_defect": {"cross-section_in_Mb_at_every_0.5_eV_from_528_eV": {"r²SCAN, whole hole": "0.00 0.00 0.00 0.00 0.01 0.06 0.17 0.36 0.62 0.90 0.98 0.88 0.81 0.75 0.70 0.64 0.57 0.56 0.56 0.58 0.59 0.57 0.56 0.52 0.45 0.38 0.36 0.38 0.42 0.48 0.51 0.50 0.47 0.47 0.44 0.38 0.34 0.32 0.32 0.35 0.42", "r²SCAN, half a hole": "0.00 0.00 0.00 0.01 0.05 0.12 0.25 0.44 0.66 0.87 0.97 0.99 0.97 0.91 0.86 0.76 0.68 0.63 0.66 0.71 0.71 0.72 0.74 0.69 0.55 0.45 0.41 0.42 0.49 0.55 0.60 0.59 0.57 0.55 0.49 0.43 0.39 0.36 0.36 0.41 0.48", "LAK, whole hole": "0.00 0.00 0.00 0.00 0.02 0.08 0.21 0.40 0.67 0.93 0.97 0.84 0.76 0.70 0.67 0.61 0.54 0.53 0.54 0.56 0.56 0.54 0.53 0.50 0.44 0.38 0.35 0.37 0.40 0.46 0.51 0.50 0.47 0.46 0.42 0.36 0.32 0.31 0.32 0.36 0.43"}, "peaks_in_eV_(and_Mb)": {"r²SCAN, whole hole": "532.9 (0.99), 537.9 (0.59), 543.1 (0.51)", "r²SCAN, half a hole": "533.6 (0.99), 538.9 (0.74), 543.1 (0.60)", "LAK, whole hole": "532.8 (0.99), 537.8 (0.57), 543.2 (0.51)"}, "edge_eV": {"r²SCAN, whole hole": 531.23, "r²SCAN, half a hole": 531.0, "LAK, whole hole": 531.14}, "mean_energy_eV": {"r²SCAN, whole hole": 538.37, "r²SCAN, half a hole": 538.4, "LAK, whole hole": 538.32}}, "change_from_the_perfect_film_eV": {"edge": {"r²SCAN, whole hole": -0.35, "r²SCAN, half a hole": -0.47, "LAK, whole hole": -0.37}, "mean energy": {"r²SCAN, whole hole": 0.09, "r²SCAN, half a hole": 0.06, "LAK, whole hole": 0.09}}, "run_times": ["r²SCAN ground state, with core levels and field gradients, in VASP, 2 runs (155 to 156 atoms): 590 to 1,095 s each on 16 vCPUs (AMD EPYC).", "r²SCAN single point with a core hole, and its absorption at that density, in VASP, 2 runs (155 to 156 atoms): 1,988 to 2,093 s each on 16 vCPUs (AMD EPYC, Intel Xeon).", "r²SCAN single point with half a core hole, and its absorption at that density, in VASP, 2 runs (155 to 156 atoms): 1,197 to 1,637 s each on 16 vCPUs (AMD EPYC).", "LAK single point with a core hole, and its absorption at that density, in VASP, 2 runs (155 to 156 atoms): 1,296 to 2,467 s each on 16 vCPUs (AMD EPYC, Intel Xeon).", "LAK ground state, with core levels and field gradients, in VASP, 2 runs (155 to 156 atoms): 402 to 974 s each on 16 vCPUs (AMD EPYC)."]}